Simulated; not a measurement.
{"formula": "Na3NiF6", "space_group": "P2_1/c", "property": "electric field gradients and quadrupole couplings", "method": {"name": "r²SCAN+U (U = 2.4 eV on Ni)", "program": "our DFT code", "known_error": "In our tests on 74 crystals, none a known magnet or with a U, 83 quadrupole couplings lay typically 10% from the measured ones, but small ones can be far off, and in four salts with nearly degenerate d orbitals Fe's Mössbauer splittings were mostly 1.6 to 3 times too large."}, "notes": ["The gradients are for atoms at rest. Vzz is the tensor's principal value of largest size. A coupling is the size of eQVzz/h, for the isotope's tabulated quadrupole moment Q (Stone, IAEA, INDC(NDS)-0833, 2021). A site's number counts its element's sites in the structure's order.", "The gradient at Ni is less sure than the known error says. In our repeats of gradients over 0.3 × 10²¹ V/m² that passed our other checks, our DFT code's and VASP's sizes differed by over a quarter at 17 of 48 sites of Ni and 12 of 44 of Ir, against 4% of all others.", "The gradients are those of the magnetic state, whose order, uneven filling of the orbitals or slight distortion can give a site a gradient or an asymmetry that the structure's symmetry forbids. Where it makes a site's atoms differ, the largest is given. An NQR line leaves out the hyperfine field of that order, which would split it.", "The remaining notes are on the crystal's structure and ground state.", "In our tests on five chlorides and bromides, the gap in r²SCAN with a U was up to 1.5 eV too narrow. We have tested no fluoride, whose gap may be several eV too narrow.", "r²SCAN+U can choose the wrong magnetic order, or give one to a crystal that really has none."], "caution": "Some of these results are doubtful; see the notes after them.", "values": {"sites": {"Na1": {"Vzz_1e21_V_per_m2": -1.01, "asymmetry": 0.62, "Vzz_axis": "towards a neighbouring F", "isotope": "23Na", "quadrupole_coupling_size_MHz": 2.54, "highest_NQR_line_MHz": 1.35}, "Na2": {"Vzz_1e21_V_per_m2": -0.68, "asymmetry": 0.9, "Vzz_axis": "at 24° to its shortest bond (to F)", "isotope": "23Na", "quadrupole_coupling_size_MHz": 1.72, "highest_NQR_line_MHz": 0.969}, "Ni": {"Vzz_1e21_V_per_m2": -15.1, "asymmetry": 0.05, "isotope": "61Ni", "quadrupole_coupling_size_MHz": 59.2, "highest_NQR_line_MHz": 29.6}, "F1": {"Vzz_1e21_V_per_m2": 15.3, "asymmetry": 0.05}, "F2": {"Vzz_1e21_V_per_m2": 7.22, "asymmetry": 0.12}, "F3": {"Vzz_1e21_V_per_m2": 15.5, "asymmetry": 0.05}}}, "structure": {"cell": {"a": 5.372, "b": 5.737, "c": 9.27, "beta": 123.87}, "sites": [["Na", "2a", 0, 0, 0], ["Na", "4e", 0.2176, 0.0657, 0.7434], ["Ni", "2d", 0.5, 0, 0.5], ["F", "4e", 0.1805, 0.1723, 0.4567], ["F", "4e", 0.2421, 0.7173, 0.4205], ["F", "4e", 0.3983, 0.0557, 0.2803]], "relaxed_in": "r²SCAN+U (U = 2.4 eV on Ni)", "starting_structure": "a calculated one from the Materials Project"}, "ground_state": {"method": "r²SCAN+U", "program": "our DFT code", "energy_above_hull_meV_per_atom": null, "magnetic_order": "ferromagnetic", "kind_of_order_is_decided_in_this_method": false}, "notes_on_the_results": {"notes": ["Where the asymmetry is near 1, Vzz's sign and axis say little.", "The remaining notes are on the crystal's structure and ground state.", "The magnetic order is undecided, since the lowest states are too close to rank with confidence.", "The gap depends on the order: in r²SCAN+U and on the same k-points, another state, with opposed spins and no net moment, has a gap that is 0.08 eV wider.", "The electrons with a U may settle in several states, and this is the lowest that a search found in this cell.", "The search for the ground state also went on from the structure and moments of another calculation of this crystal, which had ended lower than its usual starts, and whose times aren't counted here. That calculation began from the measured structure."]}, "run_times": {"this_property": ["Our DFT code, r²SCAN+U single point with electric field gradients (20 atoms, 168 k-points, spin-polarised): 46 s on 16 vCPUs (Intel Xeon)."]}}